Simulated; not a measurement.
{"formula": "CuAgIn2", "space_group": "Amm2", "property": "relaxed structure and formation energy", "method": {"name": "r²SCAN", "program": "dft", "known_error": "On alloys and other crystals with few anions or none in our tests, it missed measured formation enthalpies by 0.05 eV per atom and volumes by 1.5% on average. Its competing phases and elements may have used any of our builds. Put on one zero, their energies agreed within 0.13 meV per atom in nine of ten, but about one magnetic run in fifty ended in another state."}, "notes": ["The hull is built from a list of measured and predicted phases of these elements, in the same method. Most of those were relaxed by a learned potential and then loosely by DFT, which in a few left the potential's cell as it was.", "In our tests the cohesive energies of 22 transition metals missed by 0.4 eV per atom on average, and a compound carries its elements' errors in proportion.", "The states at the Fermi level are averaged over about 0.1 eV.", "A label such as In1 counts that element's sites, in the structure's order.", "The formation energy is relative to fcc Cu, fcc Ag and tetragonal In.", "Our list of phases has no other structure of this formula, so none was compared."], "values": {"formation_energy_eV_per_atom": 0.033, "energy_above_hull_meV_per_atom": 101, "cohesive_energy_eV_per_atom": 2.86, "band_gap_eV": 0.0, "states_at_fermi_level_per_eV_per_atom": 0.3, "unenhanced_sommerfeld_coefficient_mJ_per_K2_per_mol_of_atoms": 0.71, "density_g_per_cm3": 8.63, "volume_Å3_per_atom": 19.29, "magnetic_order": "none", "dimensions_of_bonding": 3, "is_polar": true, "nearest_neighbours_Å": {"Cu–Ag": 2.68, "Cu–In": 2.72, "Ag–In": 2.84}, "neighbours": {"Cu": "2 Ag at 2.68 Å and 7 In (1 at 2.72, 4 at 2.87 and 2 at 2.99 Å)", "Ag": "2 Cu at 2.68 Å and 7 In (1 at 2.84, 2 at 2.89 and 4 at 2.90 Å)", "In1": "3 Cu (1 at 2.72 and 2 at 2.99 Å), 4 Ag at 2.90 Å and 6 In (4 at 3.40 and 2 at 3.45 Å)", "In2": "3 Ag (1 at 2.84 and 2 at 2.89 Å), 4 Cu at 2.87 Å and 6 In (4 at 3.40 and 2 at 3.45 Å)"}, "shortest_distances_of_other_pairs_Å": {"Cu–Cu": 3.45, "Ag–Ag": 3.45}, "lowest_mixture_of_other_formulas": [{"formula": "CuIn2", "space_group": "Fm-3m", "share_of_atoms": 0.5, "formation_energy_eV_per_atom": -0.078, "structure_is_by_analogy": true}, {"formula": "Ag3In", "space_group": "Pmmn", "share_of_atoms": 0.333, "formation_energy_eV_per_atom": -0.054, "structure_is_by_analogy": true}, {"formula": "CuIn", "space_group": "P6/mmm", "share_of_atoms": 0.167, "formation_energy_eV_per_atom": -0.061, "structure_is_from": "Alexandria"}], "energy_above_that_mixture_meV_per_atom": 101}, "structure": {"cell": {"a": 4.335, "b": 3.45, "c": 10.32}, "sites": [["Cu", "2a", 0, 0, 0], ["Ag", "2b", 0.5, 0, 0.1531], ["In", "2a", 0, 0, 0.7368], ["In", "2b", 0.5, 0, 0.4281]], "relaxed_in": "r²SCAN", "before_relaxation": {"source": "a calculated one from the Alexandria database", "space_group": "Pm", "cell": {"a": 3.533, "b": 4.334, "c": 5.489, "beta": 105.73}, "sites": [["Cu", "1a", 0, 0, 0], ["Ag", "1b", 0.1639, 0.5, 0.3108], ["In", "1a", 0.7365, 0, 0.4758], ["In", "1b", 0.4528, 0.5, 0.8618]]}}, "notes_on_the_results": {"notes": ["DFT reaches this structure both by itself and after a learned potential has taken the relaxation's first steps. No distortion of lower symmetry was looked for, except any that an order of spins or orbitals brings, so the crystal may be unstable against one.", "The crystal's relaxation began in space group Pm with 4 atoms in the primitive cell, and ended within 0.03 Å of the higher symmetry of space group Amm2.", "No lower state came from starting with parallel spins."]}, "run_times": {"relaxation_and_ground_state": ["The learned potential PET-MAD, first guess at the structure, which DFT may not use (4 atoms): 13 s on 4 vCPUs (AMD EPYC).", "r²SCAN single point, 5 runs (4 atoms): from 9 s (126 k-points, spin-polarised) to 16 s (420 k-points, spin-polarised, light settings) on 4 vCPUs (AMD EPYC), summing to 62 s.", "r²SCAN relaxation, 3 runs (4 atoms): from 14 s (528 k-points, 10 steps) to 48 s (2,720 k-points, 11 steps) on 16 vCPUs (AMD EPYC), summing to 76 s.", "r²SCAN relaxation, 3 runs (4 atoms): from 17 s (180 k-points, 6 steps) to 61 s (480 k-points, 14 steps) on 4 vCPUs (AMD EPYC), summing to 1.9 min.", "r²SCAN single point with band energies (4 atoms, 588 k-points, bands at 730 k-points): 12 s on 16 vCPUs (AMD EPYC).", "Together these used 36 vCPU-minutes."]}}